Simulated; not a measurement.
{"material": "amorphous Al₆₉Y₃₁ oxide", "nominal_atomic_percent": {"Al": 27.6, "O": 60.0, "Y": 12.4}, "how_its_cells_were_made": "The learned potential PET-MAD-S 1.6 cooled 6 melts of about 100 atoms (starting temperature 3200 to 4100 K) at 70 to 89 K/ps, with its pressure corrected to DFT's, to 45% of their starting temperature, and then to 300 K in a few ps. VASP, in r²SCAN+rVV10 without spin, then relaxed each glass's atoms and volume at 0 K. Springs kept the hot anions from pairing. So fast a quench leaves more disorder than a real glass has, and the composition may really crystallise or unmix.", "cell": "Number 5 of 6. One cell's values scatter about the glass's.", "atoms_in_the_cell": {"Al": 28, "O": 60, "Y": 12}, "structure": {"method": "A learned potential's quench, last relaxed in r²SCAN+rVV10 by our DFT code.", "cubic_cell_side_angstrom": 10.717, "positions_angstrom": {"Al": [[6.04, 6.77, 4.13], [2.26, 5.07, 1.1], [0.29, 3.69, 2.61], [8.27, 7.78, 1.13], [9.75, 5.07, 0.14], [6.42, 5.85, 9.88], [9.75, 1.86, 0.44], [10.46, 5.04, 5.33], [2.18, 9.33, 8.15], [3.32, 6.12, 3.27], [8.46, 1.76, 6.1], [5.49, 4.63, 1.73], [9.27, 4.17, 8.22], [4.16, 5.54, 6.35], [4.4, 7.22, 8.65], [0.76, 2.57, 6.53], [5.86, 9.9, 1.51], [1.16, 3.36, 9.46], [3.48, 0.58, 6.0], [8.44, 9.82, 7.32], [2.47, 3.67, 4.28], [6.96, 8.67, 9.7], [8.32, 5.26, 2.94], [10.17, 9.95, 1.92], [10.55, 8.12, 6.2], [4.11, 8.99, 3.92], [10.28, 9.53, 9.79], [1.98, 1.08, 10.11]], "O": [[5.68, 9.66, 10.49], [8.27, 2.61, 7.66], [1.01, 8.22, 7.47], [5.72, 8.47, 4.47], [3.36, 6.65, 7.38], [5.32, 1.95, 9.44], [3.82, 4.1, 1.31], [9.64, 8.29, 2.27], [2.54, 6.79, 1.58], [0.47, 4.71, 1.11], [9.35, 3.49, 10.11], [2.96, 7.67, 4.04], [9.86, 4.68, 3.68], [10.13, 5.65, 9.22], [1.16, 9.75, 2.43], [0.65, 8.16, 10.41], [3.08, 0.51, 0.58], [6.17, 7.46, 8.43], [8.01, 1.48, 0.5], [5.81, 5.92, 5.68], [9.3, 0.16, 3.16], [3.54, 5.08, 4.8], [1.91, 4.92, 3.04], [7.54, 5.04, 8.7], [9.72, 2.66, 2.03], [1.46, 10.34, 9.37], [4.27, 9.39, 2.2], [0.23, 3.37, 7.99], [4.65, 5.91, 9.74], [3.41, 10.04, 7.23], [3.91, 2.6, 4.21], [1.18, 3.99, 5.55], [10.14, 1.89, 5.63], [5.0, 1.22, 6.54], [7.24, 8.98, 2.1], [7.79, 6.64, 3.94], [8.69, 8.68, 10.29], [9.86, 10.11, 8.21], [6.23, 4.33, 0.14], [7.44, 2.46, 4.87], [5.08, 6.06, 2.8], [3.34, 10.52, 4.41], [6.85, 7.2, 0.16], [8.77, 5.94, 1.34], [10.66, 9.2, 4.84], [0.22, 6.69, 5.25], [5.84, 0.8, 2.3], [0.74, 2.19, 10.69], [8.14, 0.01, 5.87], [4.58, 4.13, 7.29], [2.54, 2.31, 8.98], [7.05, 9.88, 8.34], [8.77, 8.18, 6.53], [9.25, 4.99, 6.59], [10.2, 0.04, 0.41], [1.45, 2.44, 3.27], [6.94, 4.14, 2.7], [2.11, 4.78, 9.96], [3.22, 8.36, 9.3], [1.92, 1.36, 6.07]], "Y": [[1.3, 6.67, 9.01], [8.19, 9.14, 4.15], [5.51, 3.05, 5.59], [3.71, 1.14, 2.57], [0.81, 7.64, 3.32], [5.1, 0.1, 8.55], [7.55, 6.37, 6.93], [0.62, 0.52, 4.33], [7.75, 1.89, 2.71], [7.26, 2.69, 9.68], [4.16, 3.77, 9.44], [2.59, 9.0, 0.67]]}}, "density": {"method": "The volume that VASP's r²SCAN+rVV10 gave after the learned potential's quench.", "known_error": "It was 4% from the measured density (root mean square) in 45 oxide glasses and dense films.", "g_per_cm3": 3.75}, "thermal_conductivity": {"method": "Calculated by the harmonic theory of Allen and Feldman, in r²SCAN+rVV10 without spin, by our plane-wave PAW DFT code. That relaxed the cell's atoms again at its volume, to 0.003 eV/Å, and found its force constants by perturbation theory, at 500 eV and Γ. They were interpolated to 4×4×4 wavevectors, with the long-ranged forces of the Born charges. A mode's diffusivity sums its couplings to the others by the heat flux, and we gave that sum's delta function a Gaussian's standard deviation of 1.4 meV, which is four spacings of the lower half of the modes. The modes have Bose–Einstein statistics, and the structure is frozen at every temperature. Anharmonicity, the long free paths of sound waves, any electrons' heat and a film's interfaces are left out.", "known_error": "It usually reads low, and it failed its check on films. For about 55 bulk oxide glasses at room temperature, it gave a median 0.8 of the measured value, and 0.65 to 1.1 for eight in ten. About a quarter of those were measured as diffusivities, which we multiplied by our own heat capacities. For 19 oxide and nitride films the median was 0.8 too, but that range was 0.5 to 1.6, and it predicted the changes between one laboratory's films no better than assuming none. In–Zn and In–Ga–Zn oxides read 0.45 to 0.75, and no oxide of Hf or Zr could be checked. Other temperatures are nearly unchecked, and the cold values can be much lower still, as Si₃N₄'s was at 100 K.", "at_300_k_w_per_m_k": 1.06, "along_x_y_and_z_at_300_k_w_per_m_k": [1.09, 1.0, 1.09], "by_temperature_w_per_m_k": {"100 K": 0.47, "150 K": 0.689, "200 K": 0.853, "250 K": 0.972, "300 K": 1.06, "400 K": 1.17, "500 K": 1.24, "600 K": 1.28}}, "dielectric_response": {"method": "Perturbation theory in r²SCAN+rVV10 by our DFT code, on a shifted 2×2×2 mesh, with the ions' part from the harmonic modes at Γ. One soft mode can dominate that part in a cell.", "known_error": "These weren't themselves checked against measurements. In 356 oxide cells both constants were a median 2% above those of a method in VASP, whose static constant erred by about 25% against measured oxides. That one was 1.6 to 1.8 times too high for five of nine films with much La or Zr, and only 0.4 to 0.6 of the four highest measured constants, those of Nb₂O₅, SrTa₂O₆, LaLuO₃ and a bismuth borate.", "electronic_dielectric_constant": 3.09, "static_dielectric_constant": 10.4, "mean_born_charges_e": {"Al": 2.71, "O": -1.99, "Y": 3.61}}, "run_times": ["r²SCAN+rVV10 relaxation, perturbation theory with a field and Allen–Feldman sums in our DFT code (100 atoms): 399 s on 16 vCPUs (AMD EPYC)."]}